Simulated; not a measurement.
{"material": "amorphous SiO₂/largely crystalline HfO₂ with an oxide layer of 75% Ba and 25% Ta", "family": "dipole layers between amorphous silica and largely crystalline hafnia", "design": {"dopant": "Ta", "codopant": "Ba", "share": 75}, "added_cations_1e14_per_cm2": {"Ba": 5.44, "Ta": 1.81}, "method": "Learned potentials made this structure. NEP89 quenched the two films, and PET-MAD relaxed them, and then, with every mass set to 25 u, melted the middle of the stack at 5000 K, held it at 3200 K for 4.5 ps, cooled it to 1400 K in 9 ps and then to 100 K, and relaxed it. r²SCAN at 500 eV (PAW, Γ point, dipole correction) then relaxed it for up to 12 steps, towards 0.12 eV/Å. Atoms tagged 0 stayed where the potentials put them, and those tagged 2 moved as one body. The undoped stacks' and crystalline oxides' values were calculated beforehand in the DFT code, with the same PAW files. A threshold shift is the vacuum step of a blank, which is the same stack with a layer of HfO₂, less this stack's.", "check_against_measurements": "This method missed its check: for six elements, differences between mean shifts were 0.32 V off, where 0.25 was allowed and predicting no change gives 0.44. That supports a large change's direction, and not its size. The other quantities are unchecked. No measured shift was compared for Ba.", "limits": "There is no silicon channel, gate metal or fixed charge, and the layer was put at the interface by hand. The potentials have no explicit long-range electrostatics. PET-MAD's energies favour large dipoles more than r²SCAN's do, so it probably exaggerates differences between layers. The slab's free faces can set its gap. The melt's height is fixed by an assumed volume for each oxide, which the added thickness mostly repeats.", "note": "This is one small glass. Its step scatters from glass to glass by 0.6 to 1.2 V, depending on the layer, so only the mean of many is a prediction. A state's shares are as the DFT code divides it among the atoms, and another division would give other shares.", "zero_of_the_shifts": "The blank only adds HfO₂ to HfO₂, which should shift nothing, yet its vacuum step lies 0.26 ± 0.05 V from that of the stack with no layer, for an unknown cause. So the zero of these shifts is unsure by about that much, and those from the blank were mostly more negative than the measured ones.", "threshold_shift_of_all_cells_V": {"mean": -1.09, "standard_error": 0.079, "cells": 127, "mean_from_the_stack_with_no_layer": -0.825}, "r2SCAN": {"vacuum_step_hafnia_less_silica_eV": -0.891, "slab_gap_eV": 4.026, "highest_filled_state_shares": {"O": 0.94, "Si": 0.04, "Hf": 0.0, "Ba": 0.01, "Ta": 0.0}, "lowest_empty_state_shares": {"O": 0.39, "Si": 0.0, "Hf": 0.55, "Ba": 0.0, "Ta": 0.06}, "threshold_shift_V": -0.629, "largest_force_left_eV_per_angstrom": 0.104, "dopants": {"Ba": {"effective_coordination_number": 5.53, "oxygen_bond_angstrom": 2.695, "share_of_its_oxygens_on_Si": 0.35, "share_of_its_oxygens_on_Hf": 0.58}, "Ta": {"effective_coordination_number": 4.47, "oxygen_bond_angstrom": 1.911, "share_of_its_oxygens_on_Si": 0.2, "share_of_its_oxygens_on_Hf": 0.5}}, "Si_O_Si_bridges": 46, "oxygens_on_one_Si": 5, "O_O_bonds": 0}, "structure_from_the_learned_potentials": {"cell_angstrom": [10.5, 10.5, 30.0], "elements": "O Si O Si O O O Si O O Si Si O O Si Si O Si O Si O O O O O O Si O O Si Si O Si O O O O O O O O O Si O Si Si Si Si O O O O O O O O Si Si O O O O Si Si O O Si O O O O Si O O Hf O Hf O O O O O O O Hf Hf O Hf O O O O O O O O O O O Hf O Hf O O O Hf Hf O Hf O Hf O O O O Hf O O O O O Hf Hf Hf O Hf O Hf O O O O O Hf Hf O Hf Hf Hf O Hf O Hf O O O Ba O Ba O O O Ba O O Ba O O O Ba Ba Ta Ta", "tags": "1001101011100111000101100011100111001000000110010111100010001011001111101211211111111112221221112222222121112221222121212221111122212112222111221111111111111111111", "positions_angstrom": [[5.111, 0.821, 12.051], [8.084, 5.656, 6.725], [2.458, 1.23, 7.922], [0.938, 1.342, 12.106], [3.918, 5.8, 9.934], [4.621, 7.228, 5.63], [5.367, 7.068, 16.134], [8.967, 0.831, 7.31], [3.573, 8.611, 14.786], [5.993, 8.056, 10.607], [3.073, 4.526, 10.512], [7.81, 8.662, 6.927], [7.625, 8.585, 8.56], [8.259, 6.687, 10.638], [0.862, 6.901, 12.63], [6.687, 9.262, 9.702], [8.011, 5.58, 8.354], [2.859, 3.557, 5.893], [8.404, 7.239, 6.399], [8.565, 8.201, 13.633], [5.014, 1.647, 7.368], [9.966, 0.949, 12.643], [1.531, 4.999, 10.488], [6.356, 9.006, 6.295], [0.539, 3.223, 8.09], [4.599, 8.04, 8.094], [5.116, 4.654, 12.592], [9.49, 4.416, 10.36], [7.391, 7.359, 12.897], [5.016, 5.669, 6.045], [3.93, 6.607, 8.52], [7.409, 10.172, 10.766], [1.206, 7.388, 9.434], [3.651, 4.312, 11.979], [9.648, 1.973, 6.361], [4.716, 5.544, 7.622], [2.849, 3.046, 9.852], [10.43, 6.488, 9.078], [6.643, 5.344, 5.96], [5.637, 10.237, 8.884], [2.336, 6.854, 8.278], [2.965, 3.714, 7.504], [6.07, 1.26, 8.515], [5.968, 3.292, 12.51], [6.884, 6.938, 11.432], [10.417, 3.417, 6.571], [4.815, 8.59, 6.565], [8.603, 0.148, 11.903], [9.85, 0.458, 8.604], [9.696, 9.724, 10.957], [7.75, 1.611, 12.077], [2.073, 0.88, 13.11], [1.366, 7.453, 11.13], [3.967, 4.629, 5.298], [7.546, 1.38, 7.868], [0.984, 8.976, 9.17], [6.184, 1.887, 11.6], [3.644, 0.997, 6.78], [3.87, 9.921, 6.35], [9.304, 4.615, 6.341], [0.712, 2.992, 11.99], [1.226, 3.705, 5.589], [9.047, 5.788, 9.569], [0.293, 4.382, 11.324], [8.76, 9.914, 6.522], [3.258, 1.998, 5.533], [0.159, 10.226, 9.792], [8.305, 9.72, 13.238], [6.075, 2.131, 9.924], [0.082, 5.443, 12.543], [1.191, 0.77, 10.559], [2.073, 2.758, 8.456], [7.156, 4.946, 19.211], [3.258, 9.095, 22.881], [8.553, 3.61, 18.672], [5.055, 7.826, 21.032], [1.506, 7.981, 23.166], [10.09, 10.14, 19.429], [0.616, 1.603, 16.153], [10.066, 2.054, 18.712], [6.448, 10.066, 15.476], [9.774, 4.644, 19.824], [5.017, 2.558, 21.055], [1.482, 2.571, 21.011], [3.29, 1.435, 20.349], [1.552, 9.154, 19.284], [8.365, 1.377, 16.378], [10.256, 0.068, 24.269], [8.505, 4.166, 24.695], [5.004, 4.165, 24.702], [7.546, 10.121, 20.302], [8.508, 1.36, 24.644], [1.508, 9.42, 24.693], [6.905, 2.057, 18.582], [9.22, 4.246, 16.993], [3.236, 7.808, 19.063], [10.255, 9.095, 22.88], [8.505, 9.417, 24.695], [5.005, 6.608, 24.645], [3.257, 5.315, 24.271], [10.253, 1.318, 22.684], [3.258, 0.064, 24.272], [1.503, 6.609, 24.638], [8.5, 7.338, 20.916], [1.502, 1.361, 24.641], [10.446, 1.352, 20.62], [10.484, 6.297, 20.548], [3.283, 2.539, 18.737], [6.756, 0.066, 24.271], [3.258, 3.846, 22.88], [8.504, 2.73, 23.169], [5.309, 2.098, 16.199], [6.752, 3.846, 22.881], [3.258, 1.318, 22.689], [5.006, 9.416, 24.698], [3.244, 6.508, 20.606], [6.75, 6.569, 22.689], [10.369, 7.549, 18.971], [6.753, 9.097, 22.879], [1.75, 5.402, 20.055], [10.256, 6.568, 22.685], [8.504, 7.981, 23.169], [6.754, 5.314, 24.273], [6.802, 8.435, 16.477], [8.51, 2.32, 20.975], [10.024, 0.516, 17.337], [1.493, 7.825, 21.057], [8.551, 8.761, 19.371], [1.509, 4.167, 24.695], [3.257, 6.569, 22.687], [5.009, 1.359, 24.647], [4.804, 5.399, 20.178], [8.507, 6.606, 24.639], [6.654, 1.387, 20.581], [6.558, 6.368, 20.448], [10.257, 3.844, 22.88], [5.006, 7.978, 23.17], [1.508, 2.73, 23.167], [10.257, 5.315, 24.268], [8.52, 9.303, 17.418], [4.845, 9.122, 19.369], [4.967, 0.127, 20.615], [5.005, 2.728, 23.172], [6.754, 1.32, 22.687], [4.774, 5.408, 13.993], [2.681, 6.022, 16.292], [5.012, 4.208, 17.856], [2.129, 6.804, 13.603], [0.219, 7.256, 16.284], [1.62, 0.112, 20.691], [10.155, 7.79, 13.349], [6.669, 7.747, 18.868], [2.934, 0.484, 15.763], [8.319, 7.856, 15.207], [5.94, 5.675, 11.639], [3.585, 9.57, 12.047], [1.0, 9.554, 17.293], [5.814, 9.949, 17.819], [3.225, 10.293, 18.834], [1.338, 3.881, 17.978], [9.354, 2.768, 14.484], [3.774, 6.787, 15.013], [6.561, 0.964, 16.819]]}, "structure_after_r2SCAN": {"cell_angstrom": [10.5, 10.5, 30.0], "elements": "O Si O Si O O O Si O O Si Si O O Si Si O Si O Si O O O O O O Si O O Si Si O Si O O O O O O O O O Si O Si Si Si Si O O O O O O O O Si Si O O O O Si Si O O Si O O O O Si O O Hf O Hf O O O O O O O Hf Hf O Hf O O O O O O O O O O O Hf O Hf O O O Hf Hf O Hf O Hf O O O O Hf O O O O O Hf Hf Hf O Hf O Hf O O O O O Hf Hf O Hf Hf Hf O Hf O Hf O O O Ba O Ba O O O Ba O O Ba O O O Ba Ba Ta Ta", "tags": "1001101011100111000101100011100111001000000110010111100010001011001111101211211111111112221221112222222121112221222121212221111122212112222111221111111111111111111", "positions_angstrom": [[5.163, 0.881, 12.033], [8.084, 5.656, 6.725], [2.458, 1.23, 7.922], [0.934, 1.374, 12.061], [3.923, 5.803, 9.931], [4.621, 7.228, 5.63], [5.318, 7.233, 15.896], [8.967, 0.831, 7.31], [3.475, 8.701, 14.503], [5.983, 8.047, 10.553], [3.099, 4.506, 10.492], [7.81, 8.662, 6.927], [7.625, 8.585, 8.56], [8.275, 6.68, 10.634], [0.801, 6.899, 12.541], [6.691, 9.269, 9.693], [8.011, 5.58, 8.354], [2.859, 3.557, 5.893], [8.404, 7.239, 6.399], [8.516, 8.224, 13.548], [5.014, 1.647, 7.368], [9.982, 0.969, 12.619], [1.562, 5.001, 10.448], [6.356, 9.006, 6.295], [0.539, 3.223, 8.09], [4.599, 8.04, 8.094], [5.15, 4.653, 12.544], [9.493, 4.381, 10.274], [7.332, 7.378, 12.842], [5.016, 5.669, 6.045], [3.93, 6.607, 8.52], [7.424, 10.17, 10.746], [1.206, 7.393, 9.411], [3.704, 4.242, 11.933], [9.648, 1.973, 6.361], [4.716, 5.544, 7.622], [2.853, 3.026, 9.845], [10.43, 6.488, 9.078], [6.643, 5.344, 5.96], [5.637, 10.237, 8.884], [2.336, 6.854, 8.278], [2.965, 3.714, 7.504], [6.07, 1.26, 8.515], [6.071, 3.33, 12.493], [6.87, 6.933, 11.375], [10.417, 3.417, 6.571], [4.815, 8.59, 6.565], [8.631, 0.173, 11.869], [9.85, 0.458, 8.604], [9.711, 9.724, 10.943], [7.812, 1.658, 11.964], [2.124, 0.931, 12.989], [1.372, 7.45, 11.087], [3.967, 4.629, 5.298], [7.546, 1.38, 7.868], [0.984, 8.976, 9.17], [6.229, 1.928, 11.558], [3.644, 0.997, 6.78], [3.87, 9.921, 6.35], [9.304, 4.615, 6.341], [0.701, 3.016, 11.934], [1.226, 3.705, 5.589], [9.049, 5.786, 9.555], [0.301, 4.382, 11.229], [8.76, 9.914, 6.522], [3.258, 1.998, 5.533], [0.166, 10.232, 9.778], [8.301, 9.749, 13.181], [6.077, 2.169, 9.891], [0.004, 5.457, 12.414], [1.172, 0.808, 10.507], [2.073, 2.758, 8.456], [7.038, 5.293, 18.754], [3.124, 9.468, 22.371], [8.426, 3.97, 18.176], [4.922, 8.191, 20.534], [1.372, 8.354, 22.656], [9.975, 10.523, 18.98], [0.539, 1.993, 15.725], [9.913, 2.414, 18.217], [6.332, 10.227, 15.051], [9.664, 5.028, 19.278], [4.891, 2.949, 20.532], [1.35, 2.96, 20.488], [3.159, 1.809, 19.861], [1.412, 9.534, 18.85], [8.275, 1.658, 15.813], [10.123, 0.441, 23.759], [8.372, 4.539, 24.185], [4.87, 4.538, 24.193], [7.422, 10.502, 19.868], [8.374, 1.733, 24.134], [1.375, 9.793, 24.183], [6.82, 2.369, 18.056], [9.057, 4.577, 16.478], [3.093, 8.192, 18.564], [10.122, 9.469, 22.37], [8.371, 9.791, 24.185], [4.872, 6.981, 24.136], [3.124, 5.688, 23.761], [10.12, 1.691, 22.175], [3.124, 0.438, 23.762], [1.369, 6.983, 24.128], [8.371, 7.71, 20.441], [1.368, 1.734, 24.132], [10.31, 1.741, 20.126], [10.354, 6.657, 20.059], [3.167, 2.847, 18.204], [6.623, 0.439, 23.762], [3.125, 4.219, 22.37], [8.371, 3.103, 22.659], [5.264, 2.356, 15.664], [6.618, 4.22, 22.372], [3.124, 1.692, 22.179], [4.873, 9.79, 24.189], [3.116, 6.869, 20.085], [6.617, 6.942, 22.18], [10.233, 7.938, 18.512], [6.62, 9.47, 22.369], [1.612, 5.784, 19.549], [10.122, 6.941, 22.175], [8.371, 8.354, 22.659], [6.621, 5.688, 23.763], [6.698, 8.673, 16.189], [8.374, 2.728, 20.471], [9.917, 0.89, 16.836], [1.364, 8.196, 20.561], [8.442, 9.166, 18.934], [1.375, 4.541, 24.185], [3.124, 6.942, 22.178], [4.876, 1.732, 24.138], [4.676, 5.793, 19.628], [8.374, 6.98, 24.129], [6.528, 1.771, 20.074], [6.433, 6.728, 19.954], [10.124, 4.217, 22.37], [4.872, 8.352, 22.66], [1.374, 3.103, 22.658], [10.123, 5.689, 23.758], [8.335, 9.766, 17.014], [4.701, 9.505, 18.916], [4.84, 0.516, 20.14], [4.872, 3.102, 22.662], [6.621, 1.694, 22.178], [4.774, 5.452, 13.902], [2.706, 6.162, 16.16], [4.944, 4.478, 17.358], [2.021, 6.743, 13.548], [0.284, 7.52, 15.988], [1.487, 0.501, 20.236], [10.095, 7.797, 13.233], [6.582, 8.119, 18.395], [2.886, 0.761, 15.534], [8.282, 7.912, 15.117], [5.952, 5.655, 11.551], [3.604, 9.659, 11.915], [0.867, 9.905, 16.848], [5.634, 10.29, 17.358], [3.082, 10.665, 18.391], [1.218, 4.184, 17.483], [9.141, 3.196, 14.061], [3.737, 6.904, 14.827], [6.494, 1.212, 16.29]]}, "run_times": ["melt and quench of 2 cells with the learned potential PET-MAD, 64 runs (163 atoms): 2,052 to 5,131 s each on 4 vCPUs (AMD EPYC, Intel Xeon).", "r²SCAN relaxation, 128 runs (163 atoms): 124 to 1,197 s each on 16 vCPUs (AMD EPYC, Intel Xeon).", "HSE06 single point, 4 runs (163 atoms): 412 to 1,347 s each on 16 vCPUs (AMD EPYC, Intel Xeon)."]}